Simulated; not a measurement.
{"material": "amorphous Fe₆₅Hf₁₉B₁₆", "nominal_atomic_percent": {"B": 16.0, "Fe": 65.0, "Hf": 19.0}, "how_its_cells_were_made": "The learned potential PET-OMat-S 1.0 cooled 4 melts of about 100 atoms (starting temperature 3700 to 4200 K) at 100 to 120 K/ps, with its pressure corrected to DFT's, to 45% of their starting temperature, and then to 300 K in a few ps. VASP, in r²SCAN at one k-point, with collinear spin from a ferromagnetic start, then relaxed each glass's atoms and volume at 0 K. So fast a quench leaves more disorder than a real glass has, and the composition may really crystallise or unmix.", "cell": "Number 1 of 4. One cell's values scatter about the glass's.", "atoms_in_the_cell": {"B": 16, "Fe": 65, "Hf": 19}, "structure": {"method": "A learned potential's quench, relaxed in r²SCAN by VASP.", "cubic_cell_side_angstrom": 10.796, "positions_angstrom": {"B": [[2.34, 10.62, 7.8], [8.23, 4.22, 2.82], [10.57, 1.96, 1.59], [7.06, 4.48, 8.66], [3.32, 4.08, 2.9], [5.53, 5.23, 8.55], [10.76, 6.13, 9.25], [5.83, 6.15, 4.77], [7.41, 9.84, 3.77], [1.3, 6.86, 10.06], [10.19, 9.68, 3.25], [2.87, 5.07, 1.59], [4.97, 0.09, 0.16], [4.01, 1.69, 10.2], [3.96, 4.95, 8.03], [10.23, 1.53, 9.1]], "Fe": [[7.19, 0.16, 0.43], [6.31, 9.79, 5.43], [9.66, 5.25, 5.6], [5.07, 4.49, 1.74], [1.29, 1.69, 7.53], [10.16, 3.8, 2.34], [9.75, 0.73, 0.22], [0.53, 10.48, 8.73], [8.61, 8.22, 3.12], [3.87, 9.51, 4.65], [6.6, 5.79, 6.81], [2.63, 3.73, 6.82], [2.12, 7.01, 1.23], [1.67, 2.63, 2.29], [6.95, 8.31, 7.35], [9.25, 5.93, 3.35], [5.03, 7.75, 5.81], [4.57, 7.05, 7.98], [1.22, 5.78, 6.2], [3.72, 1.51, 7.99], [4.49, 10.04, 7.21], [8.57, 10.75, 2.46], [4.7, 1.09, 5.24], [1.25, 9.71, 4.31], [6.89, 6.59, 9.24], [0.5, 3.42, 5.64], [2.9, 3.52, 9.16], [6.87, 5.92, 2.89], [4.34, 2.23, 2.92], [3.22, 0.54, 1.17], [4.92, 4.2, 4.43], [2.25, 7.53, 4.3], [7.26, 4.59, 4.82], [10.09, 3.33, 0.02], [5.72, 0.93, 9.23], [8.32, 2.21, 1.68], [0.61, 0.05, 1.98], [5.73, 2.04, 0.83], [9.03, 10.09, 4.96], [9.15, 3.27, 4.44], [0.4, 10.19, 6.46], [2.5, 0.47, 5.87], [9.16, 6.55, 7.52], [6.19, 8.14, 3.66], [6.53, 3.16, 2.92], [0.43, 8.01, 2.58], [2.68, 9.2, 2.46], [9.39, 9.15, 1.0], [6.72, 0.48, 7.18], [3.7, 5.73, 5.91], [3.42, 3.22, 0.73], [4.08, 8.81, 0.67], [0.24, 8.04, 8.42], [5.26, 3.46, 9.71], [2.74, 0.61, 3.48], [3.3, 10.52, 9.63], [1.4, 4.75, 0.02], [2.13, 5.89, 8.38], [2.87, 8.21, 9.33], [8.92, 7.65, 9.63], [2.72, 2.88, 4.59], [8.27, 3.85, 6.95], [8.96, 5.06, 9.4], [7.76, 7.21, 5.27], [9.19, 9.06, 7.04]], "Hf": [[7.34, 4.6, 0.53], [10.46, 7.77, 5.19], [8.61, 10.2, 9.14], [0.07, 1.3, 4.07], [4.18, 6.62, 2.96], [10.11, 6.34, 0.86], [5.44, 10.57, 2.59], [5.57, 3.22, 7.01], [2.38, 8.33, 6.75], [0.1, 3.9, 8.25], [7.96, 2.37, 9.42], [4.12, 5.96, 10.46], [1.45, 1.71, 10.43], [5.65, 9.03, 9.43], [9.45, 1.39, 6.84], [1.11, 9.23, 0.13], [6.97, 7.84, 1.05], [7.32, 1.44, 4.61], [1.22, 5.27, 3.48]]}}, "density": {"method": "The volume that VASP's r²SCAN gave after the learned potential's quench.", "known_error": "Against 31 measured amorphous metals it was 3% high on average, and its root-mean-square error in a change was 9%.", "g_per_cm3": 9.49}}